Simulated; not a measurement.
{"formula": "Pr2Co2Al", "space_group": "C2/c", "property": "magnetic ordering temperature, exchange couplings and magnons", "method": {"name": "r²SCAN linear response, with a classical Monte Carlo", "program": "Our DFT code and UppASD 6.0.2"}, "notes": ["The spins are turned slightly, with all the electrons free to relax, and the energy is mapped on E = −Σ J e·e over pairs of unit vectors, so a positive J favours parallel spins.", "The model leaves out anisotropy, which can hold a collinear order against a small gain.", "The Curie–Weiss temperature is much rougher than an ordering temperature, and can have the wrong sign where couplings compete.", "A coupling's neighbours are the number of such pairs that an atom of its first site has, on average.", "The remaining notes are on the crystal's structure and ground state.", "A real form can lie above another if it is made at high pressure or temperature. DFT can also misrank two forms, as r²SCAN puts rutile above anatase, and hcp Co above bcc.", "Pr is calculated as trivalent, with its 4f electrons held in the core, so their moment and levels are left out. Its PAW file is pslibrary's, regenerated with an added f projector that was set by agreement with VASP.", "r²SCAN puts the magnetic metals Cr, Fe and Co too low in energy beside many of their compounds, so one that has been made can seem unstable, most of all where that element is among its competing phases.", "r²SCAN can give a metal moments that are too large, or that the real one lacks, and can choose the wrong order."], "caution": "Some of these results are doubtful; see the notes after them.", "values": {"neel_temperature_without_4f_moments_K": null, "mean_field_temperature_without_4f_moments_K": null, "curie_weiss_temperature_without_4f_moments_K": 242, "model_keeps_the_order": false, "magnon_bandwidth_meV": null, "mean_spins_with_what_they_induce_μB": {"Co": 0.75}, "chief_couplings": [{"pair": "Co–Co", "distance_Å": 2.3, "neighbours": 1, "spins": "parallel", "J_meV": 95.4}, {"pair": "Co–Co", "distance_Å": 3.24, "neighbours": 1, "spins": "opposed", "J_meV": 0.24}, {"pair": "Co–Co", "distance_Å": 4.23, "neighbours": 2, "spins": "opposed", "J_meV": -10.1}, {"pair": "Co–Co", "distance_Å": 4.31, "neighbours": 1, "spins": "parallel", "J_meV": -9.4}, {"pair": "Co–Co", "distance_Å": 5.19, "neighbours": 1, "spins": "parallel", "J_meV": 9.9}, {"pair": "Co–Co", "distance_Å": 5.54, "neighbours": 4, "spins": "half opposed", "J_meV": -2.3}, {"pair": "Co–Co", "distance_Å": 5.54, "neighbours": 2, "spins": "opposed", "J_meV": -0.5}, {"pair": "Co–Co", "distance_Å": 5.6, "neighbours": 2, "spins": "opposed", "J_meV": -2.7}]}, "structure": {"cell": {"a": 9.459, "b": 5.789, "c": 7.761, "beta": 103}, "sites": [["Pr", "8f", 0.1469, 0.1398, 0.1472], ["Co", "8f", 0.1478, 0.355, 0.5059], ["Al", "4e", 0, 0.6162, 0.25]], "relaxed_in": "r²SCAN", "starting_structure": "a measured one from the Crystallography Open Database"}, "ground_state": {"method": "r²SCAN", "program": "our DFT code", "energy_above_hull_meV_per_atom": 105, "magnetic_order_without_4f_moments": "antiferromagnetic"}, "notes_on_the_results": {"notes": ["In this calculation it is a metal. The 4f spins of Pr are left out, since those electrons are held in the core. So these results are for the other spins alone. In the real crystal the 4f spins couple to those, which can change the order, its temperature and its magnons, most where the other spins' own couplings are weak.", "All of one atom's couplings add up to: Co +128 meV. In such a sum each counts as positive where it favours this order. The model fades them out between 12 and 24 Å, and each sum is of the faded ones, though the chief couplings are given whole. In the model, parallel spins lie 33 meV per spin above this order, with the structure held.", "Cooled in UppASD, the model ends in a spiral or canted state, 4.6 meV per spin below this order. That gain is 6.7% of the cooled state's energy. In that state the Co–Co pairs at 4.23 Å that are opposed in this order have a mean cosine of −0.62, and the Co–Co pairs at 4.31 Å that are parallel in this order have a mean cosine of −0.57.", "In a classical Monte Carlo (UppASD) the cooled state orders at 167 K, against 530 K in mean field. Since that state isn't the collinear order that was calculated, neither of its temperatures is given as a value. Couplings from small turns may not hold so far from the calculated order, so they suggest only that turning some spins would lower it. Moments this small change their size as they turn, which the model leaves out, so the temperatures may be wrong by a factor of two or more.", "The response is on a k-mesh of 252 points, with a smearing of 0.1 eV.", "A metal's distant couplings converge slowly. In our test on 142 metals of up to 16 atoms, by the force theorem, a k-mesh 1.5 times as fine, with the couplings faded out by 36 Å, changed the mean-field temperature by a median 1%. It changed those stiffnesses and magnon speeds that we would give as values by a median 3%, and one in ten by over 14%, and it reversed the order's stability against small turns in 9 of the metals.", "The remaining notes are on the crystal's structure and ground state.", "Another structure of this formula, a measured one (COD 8104101) in space group Immm, lies 6 meV per atom below the crystal."]}, "run_times": {"this_property": ["Our DFT code, r²SCAN single point (20 atoms, 36 k-points, spin-polarised, light settings): 8 s on 16 vCPUs (Intel Xeon).", "Our DFT code, r²SCAN single point with exchange couplings (20 atoms, 252 k-points, spin-polarised): 28 min on 16 vCPUs (Intel Xeon).", "UppASD, classical Heisenberg Monte Carlo temperature scan with the model's ground state (8 spins and 4,504 couplings per cell, supercells of some thousands of spins): 9.2 min on 2 vCPUs (Intel Xeon).", "Together these used 7.7 vCPU-hours."]}}